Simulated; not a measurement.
{"material": "I-43m Pd₁₆S₇(110) on I4/mcm Nb₅Ge₃(110)", "family": "joints between two conductors", "design": {"substrate": "Nb5Ge3", "film": "Pd16S7", "fit": 1}, "method": "One abrupt interface between two stoichiometric slabs in vacuum, at 0 K, with the film strained to the substrate. Indices are on the axes of each space group's standard setting. Each crystal was relaxed beforehand in r²SCAN+rVV10 in VASP. The learned potential PET-MAD ranked its faces and endings, and with D3 chose the arrangement, and but for magnetic metals and some other magnets set the film's thinning and inner displacements and each slab's far face, which DFT holds as they are. r²SCAN+rVV10 in our DFT code (PAW, 480 eV, dipole correction) relaxed up to 6 Å on each side of the interface, and the same atoms of each slab alone, for up to three pairs of endings. The values are those of the pair with the highest work of separation less the cost of its two cuts, which is the potential's less what the bare slabs gain in DFT.", "check_against_measurements": {"summary": "The works were compared with published values for 30 pairs. The 6 pairs of solid elements, whose values rest on estimated surface energies, were 0.27 J/m² off (root mean square), but the 24 of a metal on a carbide, nitride or boride, mostly measured as liquid drops and then raised by 28% (the median by which the solid metals' calculated surface energies exceed their liquids' measured surface tensions), were 1.3 J/m² too high on average, and their differences hardly beat predicting none (1.15 against 1.26 J/m²). The work functions of 41 faces, nearly all of elements, were 0.31 eV off, and 0.11 eV too low on average. Works between other compounds, and the distance, are unchecked. About a fifth of the library was added after this comparison: most of its magnets, ordered alloys and semimetals, every crystal of over 24 atoms, and those with Pr, Nd or a noble gas.", "properties": {"work of separation": {"bar": "missed, with an error in a change of 1.18 J/m², against a bar of 0.45 and 1.44 for predicting no change", "least_change_taken_as_resolved": "1.45 J/m²"}, "contact potential": {"bar": "missed, with an error in a change of 0.41 eV, against a bar of 0.30 and 0.82 for predicting no change", "least_change_taken_as_resolved": "0.45 eV"}}}, "warnings": ["Nothing tests how far the two crystals would react in time, or whether this interface could be grown. Other faces, endings or oxygen contents can give very different values."], "caution": "Some of these results are doubtful; see the notes after them.", "substrate": {"formula": "Nb5Ge3", "space_group": "I4/mcm", "lattice_lengths_A": [10.162, 10.162, 5.123], "face": "(110)", "cells_in_the_ending": 1, "outer_planes_before_relaxing": "Nb₂Ge, Nb₂ at 1.1 Å, Nb₂Ge₂ at 2.5 Å", "on_the_relaxed_bare_face": "each element's outermost atom lies at a depth of 0.0 Å for Ge and 0.1 Å for Nb", "bare_work_function_eV": 3.91}, "film": {"formula": "Pd16S7", "space_group": "I-43m", "lattice_lengths_A": [8.956, 8.956, 8.956], "face": "(110)", "cells_in_the_ending": 1, "outer_planes_before_relaxing": "Pd₃, PdS at 0.6 Å, Pd₂ at 1.1 Å, S₂ at 1.7 Å", "on_the_relaxed_bare_face": "each element's outermost atom lies at a depth of 0.0 Å for S and 0.6 Å for Pd", "note": "The lattice lengths are the unstrained crystal's, and the bare levels the strained film's.", "bare_work_function_eV": 5.24}, "fit": "2 cells of Pd₁₆S₇(110) on 3 of Nb₅Ge₃(110), with [1-1-1] along [1-1-1], in 110.4 Å² and 188 atoms; the film is strained by −0.9% and −1.7% in the plane and +1.7% along its normal", "values": {"work_of_separation_J_per_m2": 3.97, "shortest_distance_across_A": 2.4, "contact_potential_eV": 1.33}, "standard_errors": {"work_of_separation_J_per_m2": 0.07, "contact_potential_eV": 0.09}, "definitions": {"work_of_separation_J_per_m2": "The energy to part the interface into two relaxed slabs, with the film still strained.", "shortest_distance_across_A": "The shortest distance between an atom of the substrate and one of the film.", "contact_potential_eV": "The film's work function less the substrate's, on the bare faces that join.", "standard_errors": "Rough allowances for tied endings, a field in a slab, charge in r²SCAN's bands or a semimetal's gap on the k-mesh. They aren't statistical, and leave out the method's own error."}, "search": ["the learned potential PET-MAD, with D3's dispersion, relaxed 48 placings of 6 pairs of endings, and has a work of separation of 4.08 J/m² for this one", "Nb₅Ge₃ ends, before relaxing and in one cell of its face, in Nb₂Ge, Nb₂ at 1.1 Å, Nb₂Ge₂ at 2.5 Å", "Pd₁₆S₇ ends, before relaxing and in one cell of its face, in Pd₃, PdS at 0.6 Å, Pd₂ at 1.1 Å, S₂ at 1.7 Å"], "other_endings": ["in the same DFT with Pd₁₆S₇ ending in Pd₄S₃, Pd₃ at 1.5 Å, PdS at 2.1 Å, Pd₂ at 2.6 Å, which ranks 0.17 J/m² behind: contact potential +1.52 eV and work of separation 3.82 J/m², with a bare work function of 5.43 eV for Pd₁₆S₇ and Pd–Ge nearest across (its joined cell's furthest atom, of Pd, moved 1.50 Å; less sure, for a rearranged joined cell and the start of a reaction or of mixing)", "in the same DFT with Nb₅Ge₃ ending in Ge, Nb₂Ge at 1.1 Å, Nb₂ at 2.1 Å (the cut goes through a plane of Ge₂, and leaves it partly filled, with Ge), which ranks 0.50 J/m² behind: contact potential +0.66 eV and work of separation 3.44 J/m², with a bare work function of 4.58 eV for Nb₅Ge₃ and Pd–Ge nearest across (its joined cell's furthest atom, of Pd, moved 2.30 Å; less sure, for a rearranged joined cell, a rearranged bare slab and the start of a reaction or of mixing)", "another pair of endings ties with the first, in this ranking or in the potential's alone, so its values could have come first"], "bonding": "shortest distance across 2.40 Å (Pd–Ge, the film's atom first); contacts within 1.17 times their covalent radii and 0.7 Å of both atoms' shortest: Pd–Ge 5.4 per nm² at 2.40–2.62 Å, S–Nb 7.2 per nm² at 2.46–2.65 Å, Pd–Nb 29.9 per nm² at 2.57–3.15 Å", "structure": {"cell_A": [[-2.562, 7.185, 0.0], [-12.807, -7.185, 0.0], [0.0, 0.0, 40.32]], "symbols": "Ge Ge Nb Nb Ge Nb Nb Nb Nb Ge Ge Nb Nb Ge Nb Nb Ge Ge Nb Nb Ge Nb Nb Nb Nb Ge Ge Nb Nb Ge Nb Nb Ge Ge Nb Nb Ge Nb Nb Nb Nb Ge Ge Nb Nb Ge Nb Nb Ge Ge Nb Nb Ge Nb Nb Nb Nb Ge Ge Nb Nb Ge Nb Nb Ge Ge Nb Nb Ge Nb Nb Nb Nb Ge Ge Nb Nb Ge Nb Nb Ge Ge Nb Nb Ge Nb Nb Nb Nb Ge Ge Nb Nb Ge Nb Nb Pd Pd Pd Pd S S S Pd Pd Pd S Pd Pd Pd S S Pd Pd Pd S Pd Pd Pd Pd Pd Pd Pd S S S Pd Pd Pd S Pd Pd Pd S S Pd Pd Pd S Pd Pd Pd Pd Pd Pd Pd S S S Pd Pd Pd S Pd Pd Pd S S Pd Pd Pd S Pd Pd Pd Pd Pd Pd Pd S S S Pd Pd Pd S Pd Pd Pd S S Pd Pd Pd S Pd Pd Pd", "substrate_atoms": 96, "positions_from_the_learned_potential_A": [[-6.4, 0.0, 7.16], [-8.96, 0.0, 7.15], [-5.12, -2.12, 8.21], [-7.68, 2.12, 8.21], [-5.12, 3.59, 8.28], [-5.12, 1.07, 9.31], [-2.56, -1.07, 9.31], [-6.4, 3.59, 10.7], [-6.42, -3.59, 10.7], [-5.12, -1.22, 10.72], [-7.69, 1.22, 10.72], [-2.56, -1.05, 12.18], [-5.13, 1.05, 12.18], [-5.12, 3.59, 13.09], [-7.68, 2.14, 13.26], [-5.12, -2.14, 13.26], [-8.97, 0.0, 14.31], [-6.4, 0.0, 14.31], [-5.14, 5.04, 15.33], [-5.14, 2.15, 15.35], [-7.69, 3.59, 15.54], [-7.7, 1.04, 16.47], [-5.13, -1.04, 16.46], [-8.97, 3.58, 17.93], [-6.42, 3.62, 17.94], [-2.58, -1.21, 17.84], [-5.14, 1.24, 17.9], [-5.1, -1.0, 19.37], [-7.71, 1.0, 19.37], [-7.77, 3.49, 20.33], [-5.24, 2.22, 20.39], [-5.09, 5.12, 20.33], [-1.28, 0.0, 7.16], [-3.84, 0.0, 7.15], [-2.56, 5.07, 8.21], [-2.56, 2.12, 8.21], [-12.81, -3.59, 8.28], [-12.81, -6.12, 9.31], [-12.8, -1.07, 9.31], [-14.08, -3.59, 10.7], [-3.85, 3.59, 10.7], [-2.56, 5.97, 10.72], [-2.56, 1.22, 10.72], [-12.81, -1.05, 12.18], [-12.81, -6.13, 12.18], [-12.81, -3.59, 13.09], [-2.56, 2.14, 13.26], [-2.56, 5.04, 13.26], [-3.84, 0.0, 14.31], [-1.28, 0.0, 14.31], [-12.8, -2.15, 15.34], [-12.8, -5.04, 15.34], [-2.57, 3.6, 15.52], [-2.57, 1.06, 16.41], [-2.56, 6.14, 16.42], [-3.85, 3.6, 17.88], [-1.29, 3.59, 17.89], [-12.78, -1.22, 17.86], [-12.8, -5.97, 17.88], [-2.52, 6.1, 19.22], [-2.57, 1.05, 19.2], [-2.61, 3.55, 20.33], [-12.81, -5.16, 20.45], [-12.77, -2.2, 20.32], [-11.53, 0.0, 7.16], [-14.09, 0.0, 7.15], [-10.24, -2.12, 8.21], [-10.24, -5.07, 8.21], [-7.68, -3.59, 8.28], [-10.24, 1.07, 9.31], [-7.68, -1.07, 9.31], [-8.96, -3.59, 10.7], [-11.54, -3.59, 10.7], [-10.25, -1.22, 10.72], [-12.81, 1.22, 10.72], [-7.69, -1.05, 12.18], [-10.25, 1.05, 12.18], [-7.68, -3.59, 13.09], [-10.25, -5.04, 13.26], [-10.25, -2.14, 13.26], [-14.09, 0.0, 14.31], [-11.53, 0.0, 14.31], [-7.68, -2.14, 15.36], [-10.24, 2.14, 15.37], [-10.24, -3.59, 15.52], [-12.81, 1.05, 16.45], [-10.23, -1.05, 16.47], [-11.53, -3.61, 17.88], [-8.97, -3.59, 17.9], [-7.67, -1.24, 17.93], [-10.27, 1.22, 17.93], [-10.18, -0.99, 19.42], [-12.87, 0.97, 19.37], [-10.26, -3.6, 20.21], [-10.34, 2.12, 20.48], [-7.65, -2.15, 20.5], [-7.76, 2.09, 32.85], [-2.46, 3.76, 32.86], [-1.05, -0.43, 32.98], [-4.53, 2.01, 32.97], [-3.23, 0.17, 33.15], [-6.61, -1.31, 33.17], [-6.1, 3.71, 33.15], [-5.21, -2.58, 31.6], [-4.66, 4.58, 31.56], [-6.24, 0.3, 31.56], [-1.48, 2.64, 31.07], [-3.66, -0.44, 30.98], [-1.14, 0.46, 30.39], [-3.66, 2.22, 30.38], [-5.84, 1.83, 29.91], [-3.33, 5.46, 29.92], [-6.27, -1.39, 29.35], [-6.27, 4.0, 29.35], [-1.14, 3.09, 28.83], [-4.08, -1.0, 28.71], [-3.73, 3.99, 28.27], [-7.13, 0.97, 28.27], [-2.68, 0.94, 28.16], [-5.22, 5.6, 26.76], [-5.1, 0.09, 26.74], [-6.27, 3.04, 26.71], [-14.74, -1.68, 26.7], [-8.48, 3.59, 26.66], [-4.1, 2.31, 26.67], [-0.88, 0.08, 26.74], [-4.06, 1.29, 24.28], [-7.01, 1.11, 24.79], [-3.63, 3.99, 25.18], [-3.97, -0.97, 24.94], [-1.53, 2.47, 24.78], [-6.34, 3.99, 24.15], [-6.06, -1.35, 24.13], [-2.58, 5.39, 23.68], [-5.86, 2.13, 22.89], [-3.61, 0.54, 21.68], [-2.18, -0.9, 23.49], [-4.52, -1.95, 21.93], [-1.31, -0.04, 21.11], [-6.29, 0.06, 21.67], [-3.95, 3.53, 22.47], [-8.85, 3.36, 22.64], [-12.89, -5.1, 32.85], [-7.58, -3.42, 32.86], [-8.74, -0.43, 32.98], [-9.66, -5.17, 32.97], [-10.92, 0.17, 33.15], [-14.29, -1.31, 33.17], [-11.22, -3.48, 33.15], [-12.89, -2.58, 31.6], [-9.78, -2.61, 31.56], [-13.93, 0.3, 31.56], [-9.17, 2.64, 31.07], [-11.35, -0.44, 30.98], [-8.83, 0.46, 30.39], [-11.34, 2.22, 30.38], [-10.97, -5.35, 29.91], [-8.45, -1.72, 29.92], [-13.95, -1.39, 29.35], [-11.39, -3.19, 29.35], [-8.83, 3.09, 28.83], [-11.76, -1.0, 28.71], [-8.85, -3.2, 28.27], [-12.25, -6.21, 28.27], [-10.37, 0.94, 28.16], [-10.29, -1.47, 26.63], [-12.7, 0.09, 26.84], [-11.31, -4.14, 26.71], [-7.17, -1.7, 26.61], [-13.53, -3.6, 26.65], [-9.13, -4.82, 26.59], [-8.46, 0.21, 26.5], [-12.2, 1.34, 24.5], [-12.47, -6.6, 24.84], [-8.86, -3.15, 24.87], [-10.92, -1.4, 24.42], [-9.46, 2.21, 25.11], [-11.67, -3.55, 24.11], [-13.16, -1.24, 24.21], [-7.89, -1.9, 22.92], [-12.72, -5.2, 22.94], [-10.44, -5.11, 22.08], [-8.91, 0.09, 21.69], [-11.61, -0.16, 21.64], [-10.37, 1.59, 22.93], [-14.23, -0.38, 21.67], [-10.15, -2.3, 22.26], [-14.0, -3.24, 22.39]], "relaxed_positions_A": [[-6.4, 0.0, 7.16], [-8.96, 0.0, 7.15], [-5.12, -2.12, 8.21], [-7.68, 2.12, 8.21], [-5.12, 3.59, 8.28], [-5.12, 1.07, 9.31], [-2.56, -1.07, 9.31], [-6.4, 3.59, 10.7], [-6.42, -3.59, 10.7], [-5.12, -1.22, 10.72], [-7.69, 1.22, 10.72], [-2.56, -1.05, 12.18], [-5.13, 1.05, 12.18], [-5.12, 3.59, 13.09], [-7.68, 2.14, 13.26], [-5.12, -2.14, 13.26], [-8.97, 0.0, 14.31], [-6.4, 0.0, 14.31], [-5.12, 5.05, 15.35], [-5.15, 2.13, 15.35], [-7.7, 3.59, 15.52], [-7.7, 1.04, 16.48], [-5.14, -1.05, 16.47], [-8.98, 3.58, 17.89], [-6.42, 3.62, 17.9], [-2.57, -1.22, 17.86], [-5.15, 1.23, 17.89], [-5.15, -0.98, 19.4], [-7.72, 1.01, 19.4], [-7.75, 3.54, 20.28], [-5.26, 2.19, 20.37], [-5.1, 5.12, 20.37], [-1.28, 0.0, 7.16], [-3.84, 0.0, 7.15], [-2.56, 5.07, 8.21], [-2.56, 2.12, 8.21], [-12.81, -3.59, 8.28], [-12.81, -6.12, 9.31], [-12.8, -1.07, 9.31], [-14.08, -3.59, 10.7], [-3.85, 3.59, 10.7], [-2.56, 5.97, 10.72], [-2.56, 1.22, 10.72], [-12.81, -1.05, 12.18], [-12.81, -6.13, 12.18], [-12.81, -3.59, 13.09], [-2.56, 2.14, 13.26], [-2.56, 5.04, 13.26], [-3.84, 0.0, 14.31], [-1.28, 0.0, 14.31], [-12.79, -2.13, 15.36], [-12.81, -5.05, 15.35], [-2.56, 3.6, 15.51], [-2.58, 1.06, 16.44], [-2.56, 6.14, 16.44], [-3.85, 3.59, 17.88], [-1.29, 3.6, 17.9], [-12.76, -1.23, 17.9], [-12.82, -5.96, 17.9], [-2.48, 6.12, 19.26], [-2.63, 1.07, 19.22], [-2.59, 3.58, 20.33], [-12.87, -5.13, 20.48], [-12.79, -2.18, 20.37], [-11.53, 0.0, 7.16], [-14.09, 0.0, 7.15], [-10.24, -2.12, 8.21], [-10.24, -5.07, 8.21], [-7.68, -3.59, 8.28], [-10.24, 1.07, 9.31], [-7.68, -1.07, 9.31], [-8.96, -3.59, 10.7], [-11.54, -3.59, 10.7], [-10.25, -1.22, 10.72], [-12.81, 1.22, 10.72], [-7.69, -1.05, 12.18], [-10.25, 1.05, 12.18], [-7.68, -3.59, 13.09], [-10.25, -5.04, 13.26], [-10.25, -2.14, 13.26], [-14.09, 0.0, 14.31], [-11.53, 0.0, 14.31], [-7.68, -2.13, 15.38], [-10.26, 2.12, 15.37], [-10.25, -3.6, 15.52], [-12.82, 1.04, 16.47], [-10.24, -1.05, 16.49], [-11.54, -3.62, 17.9], [-8.98, -3.6, 17.9], [-7.69, -1.24, 17.95], [-10.28, 1.21, 17.95], [-10.24, -1.02, 19.46], [-12.84, 0.96, 19.46], [-10.27, -3.59, 20.22], [-10.36, 2.1, 20.49], [-7.67, -2.18, 20.51], [-7.66, 2.08, 32.89], [-2.36, 3.75, 32.9], [-0.95, -0.45, 33.02], [-4.43, 2.0, 33.01], [-3.13, 0.15, 33.19], [-6.51, -1.33, 33.2], [-5.99, 3.69, 33.18], [-5.1, -2.6, 31.63], [-4.56, 4.57, 31.6], [-6.14, 0.29, 31.6], [-1.38, 2.62, 31.11], [-3.56, -0.45, 31.02], [-1.04, 0.45, 30.43], [-3.55, 2.21, 30.42], [-5.74, 1.82, 29.95], [-3.22, 5.45, 29.96], [-6.16, -1.41, 29.39], [-6.16, 3.98, 29.39], [-1.04, 3.08, 28.87], [-3.97, -1.01, 28.75], [-3.62, 3.98, 28.31], [-7.02, 0.96, 28.3], [-2.58, 0.93, 28.2], [-5.12, 5.61, 26.83], [-4.96, 0.07, 26.78], [-6.15, 3.03, 26.74], [-14.71, -1.69, 26.68], [-8.38, 3.61, 26.7], [-3.94, 2.34, 26.66], [-0.8, 0.13, 26.73], [-4.19, 1.18, 24.22], [-7.06, 1.15, 24.86], [-3.63, 4.01, 25.1], [-3.78, -1.01, 24.93], [-1.61, 2.27, 24.88], [-6.41, 3.97, 24.2], [-5.98, -1.24, 24.22], [-2.38, 5.62, 23.91], [-5.94, 2.12, 22.92], [-3.62, 0.55, 21.68], [-2.12, -1.18, 23.24], [-4.56, -1.92, 21.97], [-1.31, -0.06, 21.11], [-6.35, 0.06, 21.68], [-3.92, 3.36, 22.42], [-8.79, 3.33, 22.59], [-12.78, -5.11, 32.89], [-7.48, -3.44, 32.9], [-8.64, -0.45, 33.02], [-9.55, -5.19, 33.01], [-10.81, 0.15, 33.19], [-14.19, -1.33, 33.2], [-11.12, -3.49, 33.18], [-12.79, -2.6, 31.63], [-9.68, -2.62, 31.6], [-13.82, 0.29, 31.6], [-9.07, 2.62, 31.11], [-11.24, -0.45, 31.02], [-8.72, 0.45, 30.43], [-11.24, 2.21, 30.42], [-10.86, -5.37, 29.95], [-8.34, -1.74, 29.96], [-13.85, -1.41, 29.39], [-11.29, -3.2, 29.39], [-8.73, 3.08, 28.87], [-11.66, -1.01, 28.75], [-8.75, -3.21, 28.31], [-12.15, -6.22, 28.3], [-10.27, 0.93, 28.2], [-10.33, -1.54, 26.79], [-12.59, 0.09, 26.83], [-11.25, -4.18, 26.73], [-7.09, -1.67, 26.69], [-13.49, -3.64, 26.67], [-9.03, -4.84, 26.68], [-8.38, 0.21, 26.58], [-12.08, 1.53, 24.49], [-12.16, -6.33, 25.04], [-8.8, -3.02, 24.99], [-10.67, -1.45, 24.51], [-9.42, 2.33, 25.13], [-11.66, -3.52, 24.14], [-12.91, -1.06, 24.18], [-7.75, -2.0, 22.97], [-12.84, -5.12, 23.01], [-10.5, -5.09, 22.08], [-8.94, 0.08, 21.69], [-11.65, -0.16, 21.74], [-10.33, 1.6, 22.97], [-14.31, -0.36, 21.75], [-10.11, -2.28, 22.29], [-14.05, -3.12, 22.52]], "largest_force_eV_per_A": 0.063}, "notes_on_the_results": {"warnings": ["The joined cell has rearranged, moving an atom of S in Pd₁₆S₇ by 2.9 Å, and another search could end elsewhere.", "The crystals have begun to react or mix, and the values include that. These atoms have lost at least half of their shortest bonds to their own crystal, and are bonded to the other: 1 Pd of Pd₁₆S₇ (from S to Ge).", "Alone, the slab of Pd₁₆S₇ has rearranged, moving an atom of S by 2.5 Å, much as in the joined cell. Its bare levels are that slab's, and the work is measured against it.", "In the joined cell, through much of the slab of Pd₁₆S₇, some distances between neighbours have changed by about 1.0 Å beyond any strain, so it may no longer have the structure that is named."]}, "run_times": ["structure search with the learned potential PET-MAD and D3 (188 atoms): 611 s on 16 vCPUs (AMD EPYC).", "r²SCAN+rVV10 relaxation of a slab in our DFT code, 7 runs (92 to 188 atoms): 102 to 1,768 s each on 16 vCPUs (AMD EPYC).", "r²SCAN+rVV10 single point of a slab in our DFT code, 7 runs (92 to 188 atoms): 67 to 655 s each on 16 vCPUs (AMD EPYC)."]}